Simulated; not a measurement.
{"material": "amorphous Sb₂₂Ge₂₀Se₃₁Te₂₇", "family": "infrared chalcogenide glasses", "design": {"base": "Sb", "second": "Ge", "second_percent": 20, "third": "Se", "third_percent": 31, "fourth": "Te", "fourth_percent": 27}, "nominal_atomic_percent": {"Ge": 20.0, "Sb": 22.0, "Se": 31.0, "Te": 27.0}, "method": "One cell of this glass, which learned potentials quenched from the melt and DFT then relaxed. One cell's values scatter about the glass's. The melts were cooled under a load, which was chosen to bring six trial glasses near their measured densities. So fast a quench leaves more disorder than a real glass has, and the composition may really crystallise or unmix. VASP then calculated the cells in r²SCAN+rVV10 at one k-point, without spin. A cell counts as relaxed if no force is over 0.15 eV/Å. A learned potential proposes how the ions follow a strain or a field, and directions in which it slides are pinned. That can leave one cell's modulus a fifth too high. The moduli are Voigt's averages, an upper bound. Neighbours are counted within 0.4 Å of the sum of their covalent radii but not across four-membered rings, and their means are over the atoms. The mean bond length averages each kind of bond's median. The formation energy is from the elements' crystals and molecules, whose runs had their own cutoff and k-meshes, with no correction. The electrons' responses are plain r²SCAN's. The spectrum is of independent electrons on a finer mesh, with the empty bands raised by HSE06's shift. Tauc's line is fitted where α is 100,000 to 400,000 per cm. The index is at 1550 nm, from that spectrum alone. The index leaves out the defects' absorption, below the Tauc gap or under 0.25 eV in r²SCAN. A nearly gapless cell's index can be a fifth from the others'.", "check_against_measurements": {"summary": "Against measurements on chalcogenide films and glasses, this method's mean error, and its root-mean-square error in a change, were: density 3% low and 4% (32 cases, and 1 with no value); Young's modulus 14% low and 20% (32 cases); index 7% high and 11% (18 cases); dielectric constant κ 4% high and 24% (8 cases, and 2 with no value); Tauc gap 22% low and 29% (27 cases). Over amorphous materials of all sorts, they were 1% high and 2% for 50 bond lengths, and 1% high and 13% for 53 coordination numbers. Between like materials the Tauc gap did no better than predicting no change. There were too few cases to judge dielectric constant κ. No formation energy or thermal conductivity was compared.", "properties": {"density": {"bar": "met", "least_change_taken_as_resolved": "10%"}, "Young's modulus": {"bar": "missed, with an error in a change of 20%, against a bar of 13% and 44% for predicting no change", "least_change_taken_as_resolved": "22%"}, "refractive index": {"bar": "missed, with an error in a change of 11%, against a bar of 3.5% and 22% for predicting no change", "least_change_taken_as_resolved": "13%"}, "mean bond length": {"bar": "missed, with an error in a change of 2.7% among films, against a bar of 2% and 22% for predicting no change", "least_change_taken_as_resolved": "4%"}, "mean coordination number": {"bar": "missed, with an error in a change of 13% (15% among films), against a bar of 10% and 69% for predicting no change", "least_change_taken_as_resolved": "17%"}}, "failed": {"Tauc gap, between like materials": "an error in a change of 29%, against a bar of 9% and 24% for predicting no change"}}, "atoms_in_the_cell": {"Ge": 20, "Sb": 22, "Se": 31, "Te": 27}, "density_g_per_cm3": 5.322, "youngs_modulus_gpa": 24.711, "mean_coordination": 2.76, "mean_bond_length_angstrom": 2.679, "formation_energy_ev_per_atom": -0.082, "bulk_modulus_gpa": 18.749, "shear_modulus_gpa": 9.65, "failures": [], "structure_from_the_learned_potential": {"cubic_cell_side_angstrom": 14.588, "positions_angstrom": {"Ge": [[2.779, 11.862, 10.867], [2.093, 10.944, 7.025], [5.945, 11.098, 10.225], [7.389, 5.816, 4.748], [9.191, 4.981, 3.274], [14.018, 10.237, 9.022], [4.789, 7.824, 6.428], [12.822, 5.492, 8.224], [9.979, 10.097, 10.746], [4.462, 1.66, 5.262], [10.625, 13.488, 7.616], [6.684, 9.74, 8.254], [14.035, 14.438, 10.856], [9.397, 7.432, 8.189], [0.489, 5.048, 0.46], [5.293, 14.243, 2.712], [4.582, 10.866, 0.394], [10.507, 8.35, 3.293], [2.193, 10.541, 14.269], [5.348, 3.046, 7.134]], "Sb": [[5.282, 7.142, 13.551], [6.977, 8.795, 2.33], [7.825, 12.535, 14.319], [0.795, 2.701, 8.681], [14.164, 13.416, 1.123], [11.404, 7.034, 11.705], [1.143, 2.472, 2.378], [7.94, 3.316, 12.802], [2.105, 13.726, 4.647], [2.214, 7.151, 6.48], [13.162, 10.919, 12.754], [11.248, 14.052, 3.479], [8.149, 1.455, 5.017], [4.674, 2.956, 10.549], [1.74, 8.049, 13.326], [8.221, 11.841, 4.967], [12.105, 3.141, 4.55], [4.251, 3.317, 0.101], [0.648, 3.467, 12.861], [10.467, 14.311, 12.512], [11.817, 3.2, 10.98], [14.082, 8.76, 5.206]], "Se": [[6.143, 7.399, 8.391], [3.547, 7.682, 0.762], [14.1, 14.398, 3.559], [2.838, 14.114, 2.21], [6.536, 9.482, 14.234], [14.257, 11.143, 6.257], [14.347, 7.282, 0.248], [9.076, 10.034, 8.1], [5.361, 10.201, 6.304], [5.154, 6.488, 4.406], [1.59, 1.643, 14.469], [13.515, 3.825, 1.838], [2.1, 1.609, 5.597], [10.829, 5.326, 4.998], [1.756, 8.823, 8.4], [1.73, 12.541, 12.923], [13.092, 1.268, 9.038], [1.136, 12.181, 9.127], [14.402, 9.132, 11.427], [6.056, 1.507, 8.767], [5.811, 1.733, 12.749], [8.422, 13.871, 3.288], [10.778, 4.542, 8.922], [10.912, 4.862, 13.017], [9.242, 2.683, 2.796], [14.573, 5.048, 9.823], [1.973, 8.737, 4.397], [11.673, 12.65, 1.286], [2.454, 4.774, 1.911], [4.92, 13.896, 5.332], [5.298, 2.272, 3.145]], "Te": [[5.069, 10.831, 2.98], [10.612, 1.455, 6.49], [9.237, 10.444, 2.223], [0.888, 10.961, 1.974], [9.41, 1.633, 10.655], [9.861, 6.611, 1.388], [7.687, 4.195, 6.769], [8.804, 0.602, 0.034], [6.81, 4.918, 10.767], [8.526, 8.109, 5.199], [3.529, 4.536, 8.177], [8.152, 12.03, 11.389], [5.159, 13.226, 13.992], [14.069, 4.415, 6.154], [12.884, 0.985, 13.178], [12.123, 12.191, 10.373], [11.065, 11.887, 5.37], [4.061, 9.586, 11.273], [10.914, 9.278, 13.514], [6.511, 5.116, 0.558], [12.089, 7.989, 8.044], [4.645, 13.289, 9.772], [7.936, 13.584, 7.309], [2.033, 1.205, 10.838], [12.938, 9.427, 2.742], [8.726, 7.605, 10.978], [3.169, 4.867, 12.517]]}}, "structure_relaxed_by_dft": {"cubic_cell_side_angstrom": 14.625, "positions_angstrom": {"Ge": [[2.778, 11.722, 10.796], [2.012, 10.843, 6.917], [6.032, 10.836, 10.99], [7.27, 5.888, 4.777], [9.044, 5.066, 3.299], [13.996, 10.346, 8.975], [4.743, 7.874, 6.569], [12.819, 5.57, 8.259], [10.024, 10.23, 10.792], [4.39, 1.635, 5.319], [10.902, 13.621, 7.356], [6.55, 9.756, 8.666], [14.249, 14.508, 10.931], [9.246, 7.591, 8.196], [0.561, 4.95, 0.48], [5.176, 14.1, 2.697], [4.552, 10.924, 0.439], [10.516, 8.446, 3.421], [2.214, 10.446, 14.158], [5.327, 3.034, 7.158]], "Sb": [[5.205, 7.271, 13.373], [6.986, 8.8, 2.263], [7.799, 12.624, 14.446], [0.828, 2.806, 8.67], [14.353, 13.475, 0.983], [11.344, 7.047, 11.669], [1.494, 2.47, 2.406], [8.182, 3.435, 12.916], [2.302, 13.554, 5.008], [2.193, 7.07, 6.487], [13.216, 10.932, 12.728], [11.281, 14.16, 2.896], [8.144, 1.395, 5.145], [4.891, 2.968, 10.584], [1.571, 7.943, 13.257], [8.246, 11.954, 4.956], [11.964, 3.278, 4.504], [4.52, 3.422, 14.553], [0.834, 3.26, 12.978], [10.69, 14.267, 12.622], [11.974, 3.225, 11.021], [14.053, 8.743, 5.165]], "Se": [[6.108, 7.332, 8.445], [3.532, 7.731, 0.641], [13.867, 14.517, 3.336], [2.651, 13.71, 2.431], [6.5, 9.666, 14.211], [14.152, 11.131, 6.282], [14.211, 7.083, 0.15], [8.969, 10.127, 8.161], [5.238, 10.236, 6.638], [5.043, 6.585, 4.454], [2.018, 1.565, 14.542], [13.784, 3.579, 1.878], [2.015, 1.465, 5.731], [10.705, 5.463, 5.038], [1.6, 8.774, 8.359], [1.679, 12.455, 12.818], [13.213, 1.325, 9.107], [1.207, 12.214, 9.028], [14.339, 9.07, 11.383], [6.1, 1.44, 8.703], [5.989, 1.782, 12.888], [8.075, 13.976, 3.366], [10.81, 4.59, 9.024], [10.907, 4.9, 13.064], [9.148, 2.781, 2.821], [14.596, 5.169, 9.842], [1.945, 8.775, 4.472], [11.88, 12.584, 0.916], [2.537, 4.843, 1.928], [4.876, 13.878, 5.564], [5.01, 2.123, 3.107]], "Te": [[5.055, 10.807, 3.031], [10.661, 1.64, 6.531], [9.241, 10.511, 2.221], [0.867, 10.885, 1.877], [9.625, 1.582, 10.807], [9.801, 6.752, 1.471], [7.626, 4.255, 6.783], [8.994, 0.562, 0.14], [7.099, 4.86, 10.747], [8.324, 8.256, 5.134], [3.582, 4.576, 8.308], [8.425, 12.398, 11.625], [5.086, 13.428, 14.247], [13.981, 4.537, 6.119], [13.119, 1.195, 13.256], [12.178, 12.311, 10.397], [11.104, 12.1, 5.002], [3.674, 9.27, 11.189], [10.997, 9.281, 13.5], [6.688, 5.299, 0.368], [12.016, 8.06, 8.08], [4.832, 13.059, 10.086], [8.19, 13.689, 7.325], [2.165, 1.245, 10.686], [13.059, 9.461, 2.644], [8.659, 7.757, 11.017], [3.273, 4.979, 12.452]]}}, "run_times": ["melt and quench on a learned NEP in LAMMPS, and an anneal on PET-MAD-S 1.6, 6 runs (100 atoms): 968 to 1,120 s each on 4 vCPUs (AMD EPYC).", "r²SCAN+rVV10 relaxation in VASP, 6 runs (100 atoms): 474 to 1,343 s each on 16 vCPUs (AMD EPYC, Intel Xeon).", "r²SCAN response to a field in VASP, 4 runs (100 atoms): 1,144 to 3,136 s each on 16 vCPUs (AMD EPYC, Intel Xeon).", "r²SCAN+rVV10 force constants in VASP, 4 runs (100 atoms): 494 to 716 s each on 16 vCPUs (AMD EPYC, Intel Xeon).", "r²SCAN+rVV10 elastic constants in VASP, 6 runs (100 atoms): 771 to 962 s each on 16 vCPUs (AMD EPYC, Intel Xeon).", "HSE06 levels in VASP, 4 runs (100 atoms): 150 to 224 s each on 16 vCPUs (AMD EPYC, Intel Xeon).", "r²SCAN optical spectrum in VASP, 4 runs (100 atoms): 440 to 1,213 s each on 16 vCPUs (AMD EPYC)."]}